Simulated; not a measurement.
{"material": "amorphous SiO₂/largely crystalline HfO₂ with an oxide layer of Bi", "family": "dipole layers between amorphous silica and largely crystalline hafnia", "design": {"dopant": "Bi", "codopant": null, "share": 50}, "added_cations_1e14_per_cm2": {"Bi": 7.26}, "method": "Learned potentials made this structure. NEP89 quenched the two films, and PET-MAD relaxed them, and then, with every mass set to 25 u, melted the middle of the stack at 5000 K, held it at 3200 K for 4.5 ps, cooled it to 1400 K in 9 ps and then to 100 K, and relaxed it. r²SCAN at 500 eV (PAW, Γ point, dipole correction) then relaxed it for up to 12 steps, towards 0.12 eV/Å. Atoms tagged 0 stayed where the potentials put them, and those tagged 2 moved as one body. The undoped stacks' and crystalline oxides' values were calculated beforehand in the DFT code, with the same PAW files. A threshold shift is the vacuum step of a blank, which is the same stack with a layer of HfO₂, less this stack's.", "check_against_measurements": "This method missed its check: for six elements, differences between mean shifts were 0.32 V off, where 0.25 was allowed and predicting no change gives 0.44. That supports a large change's direction, and not its size. The other quantities are unchecked. No measured shift was compared for Bi.", "limits": "There is no silicon channel, gate metal or fixed charge, and the layer was put at the interface by hand. The potentials have no explicit long-range electrostatics. PET-MAD's energies favour large dipoles more than r²SCAN's do, so it probably exaggerates differences between layers. The slab's free faces can set its gap. The melt's height is fixed by an assumed volume for each oxide, which the added thickness mostly repeats.", "note": "This is one small glass. Its step scatters from glass to glass by 0.6 to 1.2 V, depending on the layer, so only the mean of many is a prediction. A state's shares are as the DFT code divides it among the atoms, and another division would give other shares.", "zero_of_the_shifts": "The blank only adds HfO₂ to HfO₂, which should shift nothing, yet its vacuum step lies 0.26 ± 0.05 V from that of the stack with no layer, for an unknown cause. So the zero of these shifts is unsure by about that much, and those from the blank were mostly more negative than the measured ones.", "threshold_shift_of_all_cells_V": {"mean": -0.673, "standard_error": 0.064, "cells": 128, "mean_from_the_stack_with_no_layer": -0.408}, "r2SCAN": {"vacuum_step_hafnia_less_silica_eV": -0.809, "slab_gap_eV": 3.403, "highest_filled_state_shares": {"Si": 0.0, "O": 0.96, "Hf": 0.04, "Bi": 0.0}, "lowest_empty_state_shares": {"Si": 0.02, "O": 0.45, "Hf": 0.03, "Bi": 0.5}, "threshold_shift_V": -0.97, "largest_force_left_eV_per_angstrom": 0.116, "dopants": {"Bi": {"effective_coordination_number": 3.37, "oxygen_bond_angstrom": 2.166, "share_of_its_oxygens_on_Si": 0.35, "share_of_its_oxygens_on_Hf": 0.65}}, "Si_O_Si_bridges": 43, "oxygens_on_one_Si": 10, "O_O_bonds": 0}, "structure_from_the_learned_potentials": {"cell_angstrom": [10.5, 10.5, 30.0], "elements": "Si O O Si O O O O O O O O O O Si O O O O Si O Si O Si O O O Si O O Si O Si Si O O O O O Si O O Si Si Si Si Si O O O O O O Si Si O O O Si Si Si Si O O O O O O Si Si O O O O O Hf O O Hf Hf O O O Hf Hf O Hf O Hf O O Hf O O O O O O O O O O Hf Hf O Hf O Hf Hf Hf O O Hf O O O O O O O O Hf O O O O O O Hf O O Hf O Hf Hf O Hf O Hf Hf Hf O O O O O Bi Bi Bi O Bi Bi O O O Bi O O Bi O O Bi O O", "tags": "01100000110010110111111101010010011001101110101111100110110000110000011012222112121222122211122222122121112111112111221112112121122211112221212211111111111111111111", "positions_angstrom": [[5.218, 5.362, 8.188], [9.873, 5.632, 10.356], [8.13, 3.952, 9.436], [4.324, 3.213, 6.299], [1.137, 1.319, 6.114], [6.629, 0.207, 6.317], [0.399, 10.289, 8.269], [4.559, 6.758, 7.628], [3.34, 2.818, 10.089], [2.184, 0.86, 12.267], [2.836, 3.386, 5.657], [2.194, 7.564, 6.844], [1.775, 5.048, 9.756], [7.838, 1.337, 8.434], [1.91, 3.379, 9.562], [0.766, 7.897, 10.083], [4.456, 1.588, 6.427], [8.884, 9.229, 9.64], [4.66, 4.272, 11.751], [8.458, 1.746, 12.474], [5.469, 5.588, 9.762], [4.711, 9.539, 9.556], [6.111, 8.688, 9.778], [4.745, 2.918, 10.859], [0.028, 6.51, 5.696], [7.834, 8.235, 11.702], [10.154, 7.907, 7.85], [0.856, 6.246, 10.504], [5.563, 3.87, 5.422], [4.366, 4.037, 7.721], [0.908, 1.861, 12.063], [4.326, 9.26, 6.476], [7.028, 4.199, 6.124], [8.777, 5.417, 9.174], [1.202, 6.238, 12.109], [3.38, 8.829, 8.84], [7.637, 2.713, 6.333], [4.142, 6.877, 11.643], [5.093, 1.854, 12.001], [1.472, 2.885, 6.393], [4.558, 10.418, 13.452], [8.991, 6.007, 13.354], [7.365, 6.153, 13.721], [0.607, 7.782, 6.526], [5.593, 1.216, 13.393], [0.201, 0.11, 6.647], [7.655, 8.222, 10.102], [7.865, 6.769, 9.363], [0.974, 3.061, 13.145], [9.749, 7.149, 16.402], [6.894, 5.304, 14.976], [1.792, 2.91, 7.985], [9.182, 0.542, 6.336], [5.232, 5.727, 11.366], [7.494, 2.467, 9.581], [9.522, 5.233, 7.746], [5.902, 2.757, 9.735], [8.989, 9.625, 15.311], [10.381, 8.952, 9.082], [7.81, 1.194, 6.832], [5.103, 0.162, 6.869], [3.623, 8.076, 7.415], [0.871, 2.547, 10.555], [8.028, 1.814, 10.936], [5.194, 0.178, 8.476], [0.514, 9.245, 5.812], [6.644, 5.122, 7.419], [0.252, 3.848, 5.92], [9.777, 5.136, 6.158], [3.321, 10.174, 12.374], [2.496, 8.881, 12.913], [8.309, 4.967, 5.437], [7.977, 1.298, 17.114], [5.434, 8.479, 22.753], [5.436, 5.76, 22.568], [1.938, 7.014, 24.15], [1.937, 5.761, 22.568], [8.481, 5.118, 17.965], [9.106, 4.917, 19.928], [5.432, 1.759, 24.142], [9.404, 1.39, 19.71], [3.682, 0.466, 24.506], [3.671, 9.367, 20.937], [7.183, 9.596, 23.039], [0.185, 4.352, 23.056], [1.932, 3.234, 22.76], [3.712, 6.02, 17.721], [7.181, 2.906, 24.576], [8.931, 1.759, 24.144], [8.934, 3.237, 22.763], [1.508, 1.742, 19.843], [1.778, 3.604, 19.952], [8.859, 9.334, 18.688], [7.183, 8.161, 24.572], [1.928, 0.51, 22.555], [8.938, 5.765, 22.574], [8.931, 0.512, 22.555], [1.936, 8.481, 22.752], [0.42, 0.343, 17.321], [0.182, 2.905, 24.578], [5.432, 0.508, 22.554], [3.768, 4.198, 20.822], [3.684, 4.349, 23.049], [2.258, 8.083, 20.476], [7.175, 4.629, 20.809], [5.637, 6.026, 20.483], [3.686, 8.162, 24.571], [0.086, 5.425, 16.978], [4.894, 3.117, 19.381], [10.176, 4.381, 13.913], [4.159, 4.958, 16.091], [5.064, 2.299, 17.412], [5.435, 7.012, 24.151], [5.336, 2.01, 14.774], [7.251, 9.879, 20.861], [3.943, 1.549, 20.046], [7.181, 0.464, 24.511], [3.688, 5.717, 24.523], [6.469, 1.92, 19.9], [0.295, 4.2, 18.609], [7.235, 0.898, 13.232], [3.685, 9.597, 23.035], [5.415, 5.109, 18.706], [4.027, 7.845, 16.987], [7.185, 5.718, 24.529], [5.854, 10.161, 18.585], [8.935, 8.483, 22.761], [9.769, 6.735, 19.912], [0.45, 0.242, 19.33], [5.435, 3.233, 22.757], [0.192, 5.718, 24.532], [1.931, 1.759, 24.143], [0.18, 4.267, 21.013], [5.21, 0.171, 20.433], [7.78, 0.656, 19.036], [3.676, 6.827, 19.876], [0.186, 9.599, 23.037], [0.18, 0.464, 24.512], [8.937, 7.016, 24.157], [8.726, 8.339, 20.433], [7.184, 4.351, 23.054], [3.066, 3.812, 18.309], [3.682, 2.906, 24.572], [0.189, 8.162, 24.57], [6.508, 5.943, 12.358], [7.013, 7.325, 20.184], [2.86, 6.862, 13.265], [9.212, 8.339, 13.235], [8.068, 8.216, 16.628], [7.452, 7.722, 14.289], [2.206, 8.899, 16.742], [3.435, 3.039, 16.186], [4.072, 10.037, 10.94], [9.979, 1.022, 12.407], [0.225, 9.233, 20.856], [9.664, 1.066, 15.865], [9.408, 3.914, 15.764], [8.666, 3.135, 13.234], [7.365, 3.961, 16.53], [0.993, 5.173, 15.175], [1.868, 9.102, 18.852], [5.34, 0.268, 16.548], [3.279, 0.216, 16.651], [1.754, 6.349, 17.675]]}, "structure_after_r2SCAN": {"cell_angstrom": [10.5, 10.5, 30.0], "elements": "Si O O Si O O O O O O O O O O Si O O O O Si O Si O Si O O O Si O O Si O Si Si O O O O O Si O O Si Si Si Si Si O O O O O O Si Si O O O Si Si Si Si O O O O O O Si Si O O O O O Hf O O Hf Hf O O O Hf Hf O Hf O Hf O O Hf O O O O O O O O O O Hf Hf O Hf O Hf Hf Hf O O Hf O O O O O O O O Hf O O O O O O Hf O O Hf O Hf Hf O Hf O Hf Hf Hf O O O O O Bi Bi Bi O Bi Bi O O O Bi O O Bi O O Bi O O", "tags": "01100000110010110111111101010010011001101110101111100110110000110000011012222112121222122211122222122121112111112111221112112121122211112221212211111111111111111111", "positions_angstrom": [[5.218, 5.362, 8.188], [9.883, 5.626, 10.35], [8.16, 3.972, 9.43], [4.324, 3.213, 6.299], [1.137, 1.319, 6.114], [6.629, 0.207, 6.317], [0.399, 10.289, 8.269], [4.559, 6.758, 7.628], [3.353, 2.894, 10.045], [2.198, 0.824, 12.192], [2.836, 3.386, 5.657], [2.194, 7.564, 6.844], [1.774, 5.077, 9.725], [7.838, 1.337, 8.434], [1.914, 3.417, 9.535], [0.762, 7.901, 10.101], [4.456, 1.588, 6.427], [8.888, 9.238, 9.617], [4.831, 4.171, 11.747], [8.507, 1.87, 12.358], [5.424, 5.593, 9.754], [4.715, 9.524, 9.551], [6.108, 8.67, 9.725], [4.801, 2.927, 10.71], [0.028, 6.51, 5.696], [7.796, 8.364, 11.688], [10.154, 7.907, 7.85], [0.86, 6.249, 10.511], [5.563, 3.87, 5.422], [4.366, 4.037, 7.721], [0.958, 1.867, 12.0], [4.326, 9.26, 6.476], [7.028, 4.199, 6.124], [8.782, 5.438, 9.172], [1.142, 6.138, 12.129], [3.38, 8.829, 8.84], [7.637, 2.713, 6.333], [3.986, 6.702, 11.669], [5.174, 1.704, 11.663], [1.472, 2.885, 6.393], [4.623, 10.545, 13.4], [8.985, 6.145, 13.148], [7.388, 6.274, 13.567], [0.607, 7.782, 6.526], [5.618, 1.355, 13.161], [0.201, 0.11, 6.647], [7.649, 8.248, 10.096], [7.873, 6.782, 9.376], [1.087, 3.069, 13.069], [9.94, 7.47, 15.842], [6.925, 5.346, 14.772], [1.792, 2.91, 7.985], [9.182, 0.542, 6.336], [5.188, 5.698, 11.358], [7.5, 2.503, 9.517], [9.522, 5.233, 7.746], [5.916, 2.84, 9.545], [8.898, 9.842, 15.02], [10.381, 8.952, 9.082], [7.81, 1.194, 6.832], [5.103, 0.162, 6.869], [3.623, 8.076, 7.415], [0.885, 2.56, 10.503], [7.997, 1.812, 10.858], [5.194, 0.178, 8.476], [0.514, 9.245, 5.812], [6.644, 5.122, 7.419], [0.252, 3.848, 5.92], [9.777, 5.136, 6.158], [3.356, 10.158, 12.392], [2.584, 8.913, 13.078], [8.309, 4.967, 5.437], [8.115, 1.58, 16.709], [5.659, 8.781, 22.226], [5.66, 6.062, 22.042], [2.162, 7.316, 23.623], [2.161, 6.062, 22.042], [8.73, 5.66, 17.554], [9.353, 5.345, 19.523], [5.657, 2.061, 23.615], [9.656, 1.681, 19.211], [3.907, 0.768, 23.98], [3.879, 9.672, 20.407], [7.408, 9.898, 22.512], [0.409, 4.653, 22.529], [2.156, 3.536, 22.233], [3.903, 6.307, 17.199], [7.405, 3.208, 24.049], [9.156, 2.061, 23.617], [9.158, 3.539, 22.236], [1.756, 2.065, 19.181], [2.001, 3.913, 19.446], [9.114, 9.626, 18.228], [7.408, 8.462, 24.045], [2.152, 0.812, 22.028], [9.162, 6.067, 22.048], [9.155, 0.814, 22.028], [2.16, 8.783, 22.225], [0.61, 0.599, 16.77], [0.406, 3.207, 24.051], [5.657, 0.81, 22.027], [4.015, 4.555, 20.314], [3.908, 4.651, 22.522], [2.457, 8.373, 19.962], [7.363, 4.909, 20.282], [5.873, 6.351, 19.957], [3.91, 8.464, 24.044], [0.289, 5.772, 16.542], [5.126, 3.448, 18.894], [10.345, 4.609, 13.506], [4.109, 5.288, 15.478], [5.21, 2.62, 16.956], [5.659, 7.314, 23.624], [5.268, 2.373, 14.35], [7.467, 10.156, 20.358], [4.156, 1.917, 19.613], [7.405, 0.766, 23.984], [3.912, 6.019, 23.996], [6.681, 2.228, 19.389], [0.463, 4.554, 18.157], [7.275, 1.108, 13.186], [3.909, 9.899, 22.508], [5.657, 5.446, 18.15], [4.22, 8.097, 16.369], [7.41, 6.019, 24.002], [6.06, 10.414, 18.128], [9.16, 8.785, 22.234], [10.18, 7.112, 19.512], [0.695, 0.541, 18.777], [5.659, 3.535, 22.23], [0.417, 6.02, 24.005], [2.155, 2.061, 23.616], [0.402, 4.553, 20.513], [5.386, 0.501, 19.942], [8.015, 0.933, 18.635], [3.924, 7.16, 19.347], [0.41, 9.901, 22.51], [0.404, 0.766, 23.985], [9.162, 7.318, 23.63], [9.018, 8.657, 19.982], [7.408, 4.653, 22.527], [3.278, 4.194, 17.833], [3.906, 3.208, 24.045], [0.413, 8.464, 24.044], [6.49, 6.071, 12.24], [7.371, 7.545, 19.664], [2.853, 6.793, 13.435], [9.27, 8.465, 13.162], [8.188, 8.342, 16.395], [7.477, 7.811, 14.198], [2.407, 9.22, 16.218], [3.562, 3.274, 15.686], [4.071, 9.914, 10.962], [9.998, 1.076, 12.329], [0.471, 9.591, 20.357], [9.728, 1.262, 15.4], [9.624, 4.224, 15.416], [8.811, 3.317, 12.949], [7.658, 4.212, 16.345], [1.2, 5.441, 14.75], [2.077, 9.38, 18.342], [5.532, 0.559, 16.159], [3.476, 0.52, 16.321], [1.953, 6.712, 17.205]]}, "run_times": ["melt and quench of 2 cells with the learned potential PET-MAD, 64 runs (164 atoms): 2,056 to 6,137 s each on 4 vCPUs (AMD EPYC, Intel Xeon).", "r²SCAN relaxation, 128 runs (164 atoms): 102 to 1,683 s each on 16 vCPUs (AMD EPYC, Intel Xeon).", "HSE06 single point, 4 runs (164 atoms): 392 to 1,036 s each on 16 vCPUs (AMD EPYC, Intel Xeon)."]}